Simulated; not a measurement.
{"formula": "Ba3Sr4Ag4", "space_group": "Immm", "property": "plasma frequency and Fermi velocity", "method": {"name": "r²SCAN", "program": "The DFT code and BoltzTraP2 26.3.1", "known_error": "In our tests on 28 metals, its plasma frequencies missed the measured ones by 13% in the median and were mostly too high, most of all in the magnets Fe and FeSn, at 1.7 and 2.6 times the measured."}, "notes": ["BoltzTraP2 interpolated the bands from 639 irreducible k-points. The sums over the Fermi surface are at 300 K, without spin–orbit coupling. The plasma frequency is Drude's, unscreened. All electrons are taken to have one mean free path λ, which isn't calculated. Correlations that make electrons heavier are left out.", "These are the figures of the magnetic order that is given, and can change much with that order.", "The remaining notes are on the crystal's structure and ground state.", "r²SCAN can give a metal moments that are too large, or that the real one lacks, and can choose the wrong order."], "caution": "The crystal's structure or ground state is in some doubt; see the notes after the results.", "structure": {"cell": {"a": 4.473, "b": 10.184, "c": 19.076}, "sites": [["Ba", "2a", 0, 0, 0], ["Ba", "4j", 0.5, 0, 0.4001], ["Sr", "8l", 0, 0.3137, 0.3287], ["Ag", "4h", 0, 0.2091, 0.5], ["Ag", "4i", 0, 0, 0.2542]], "relaxed_in": "r²SCAN", "starting_structure": "a calculated one from the Alexandria database"}, "values": {"plasma_frequency_eV": 2.43, "rms_fermi_velocity_1e5_m_per_s": 3.41, "resistivity_times_mean_free_path_1e-16_ohm_m2": 30.8, "lowest_plasma_frequency_eV": 2.2, "highest_plasma_frequency_eV": 2.62, "resistivity_times_mean_free_path_along_best_axis_1e-16_ohm_m2": 26.7, "resistivity_times_mean_free_path_along_worst_axis_1e-16_ohm_m2": 35.1, "spin_polarisation_of_current_percent": 0}, "ground_state": {"method": "r²SCAN", "program": "dft", "energy_above_hull_meV_per_atom": 60, "magnetic_order": "ferromagnetic", "kind_of_order_is_decided_in_this_method": false}, "notes_on_the_results": {"notes": ["The plasma frequency is 2.62 eV along c, 2.45 along b and 2.20 along a, with a root mean square of 2.43.", "The resistivity times λ is 26.7 × 10⁻¹⁶ Ω m² along c, 31.8 along b and 35.1 along a, with a harmonic mean of 30.8.", "The mean plasma frequency is 1.71 eV for the majority spin and 1.72 eV for the minority spin, which add in squares. In these sums the two spins have 0.40 and 0.37 states per eV and atom, with root-mean-square velocities of 3.35 and 3.48 × 10⁵ m/s. With one relaxation time, the current's spin polarisation is 0%.", "The remaining notes are on the crystal's structure and ground state.", "The magnetic order is undecided, since no order with opposed spins was tried."]}, "run_times": {"this_property": ["r²SCAN single point with band energies, 8 runs (11 atoms, 225 k-points, spin-polarised): from 39 s (bands at 42 k-points) to 2.1 min (bands at 320 k-points) on 16 vCPUs (AMD EPYC), summing to 11 min.", "BoltzTraP2, band interpolation and Boltzmann transport, 4 runs (11 atoms): from 4 s (15 bands, 42 irreducible k-points) to 8 s (16 bands, 639 irreducible k-points) on 4 vCPUs (AMD EPYC), summing to 22 s.", "Together these used 2.9 vCPU-hours."]}}